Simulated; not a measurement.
{"formula": "BaCaRh2Ge2", "space_group": "P4mm", "property": "optical response and colour of a metal", "method": {"name": "r²SCAN+rVV10", "program": "dft", "known_error": "In our tests on 21 metals, its reflectance near 633 nm missed the measured one by 4 percentage points in the median, but by 19 to 28 in copper, TiN and AuAl₂, and in an earlier test by 38 in VN."}, "notes": ["The spectrum is that of independent particles, without local fields or spin–orbit coupling. The free electrons' damping isn't calculated, but taken as 0.1 eV. The transitions between bands are smeared by 0.1 eV, and their lifetimes, which would smooth peaks and dips, are left out.", "A reflectance is a flat surface's at normal incidence, and the colour is that of its mirror reflection in daylight. They and ε are means over polarisations. The film is free-standing and has that mean ε, and the sunlight is AM1.5G. The sphere is far smaller than the wavelength, and a value for a range is a mean over photon energy. The dip is the lowest clear local minimum from 390 to 750 nm, and its place is only rough.", "The lowest plasmon is taken as the first energy at which ε₁ rises through zero with an ε₂ under 2, or under 5 if that zero is sharp. The strongest peak of energy loss can lie far higher. Over 8 eV ε₁ often grazes zero, so the plasmon can be many eV wide, and another zero could have counted. Its energy hasn't been tested against measurement."], "values": {"unscreened_plasma_energy_of_free_electrons_eV": 2.93, "least_unscreened_plasma_energy_over_polarisations_eV": 2.77, "polarisation_of_plasmon_and_onset": "along c", "lowest_plasmon_eV": 10.43, "interband_onset_eV": null, "reflectance_percent": {"450 nm": 36, "550 nm": 47, "633 nm": 52, "650 nm": 52}, "permittivity_at_633_nm": {"ε1": 0.54, "ε2": 17}, "dip_in_reflectance": {"wavelength_nm": 470, "reflectance_percent": 33}, "interband_ε2": {"0.5 eV": 34, "0.75 eV": 30, "1 eV": 20, "1.25 eV": 15, "1.5 eV": 13, "2 eV": 16, "3 eV": 11, "5 eV": 5.1}, "colour_CIELAB": {"L*": 74, "a*": 1, "b*": 13, "C*": 13}, "sunlight_absorbed_by_an_opaque_piece_percent": 52, "daylight_through_a_10_nm_film_percent": 33, "width_of_hyperbolic_range_eV": 0.0, "absorption_of_a_small_sphere_in_water_um2_per_um3": {"400 to 700 nm": 20, "700 to 1350 nm": 7.2}, "mean_interband_ε2_from_800_to_2500_nm": 22}, "structure": {"cell": {"a": 4.153, "c": 8.31}, "sites": [["Ba", "1a", 0, 0, 0], ["Ca", "1b", 0.5, 0.5, 0.3803], ["Rh", "2c", 0.5, 0, 0.6519], ["Ge", "1a", 0, 0, 0.489], ["Ge", "1b", 0.5, 0.5, 0.8097]], "relaxed_in": "r²SCAN+rVV10", "starting_structure": "a calculated one from the Open Quantum Materials Database"}, "ground_state": {"method": "r²SCAN+rVV10", "program": "dft", "energy_above_hull_meV_per_atom": 24, "magnetic_order": "none"}, "notes_on_the_results": {"notes": ["The free electrons' plasma energy is 2.93 eV (2.8 across c and 3.2 along c). The plasmon is given for light polarised along c, where the crystal conducts best. That polarisation's ε₁ first rises through zero at 1.54 eV, but with an ε₂ of 12 that is too damped to count as a plasmon. The lowest zero that is sharp, or has little loss, is the plasmon at 10.43 eV.", "Up to 8 eV, the mean ε₂ of the transitions between bands has local peaks of 32 at 0.6 eV, 20 at 1.8 eV and 11 at 3.0 eV. For light polarised along c, the ε₂ of the transitions between bands is already over 1 at 0.3 eV, the lowest energy that is looked at, so no onset is given. A clear window, in which it stays under 1 just above the plasmon, is looked for only where the plasmon lies under 5 eV.", "At 633 nm, by axis, ε is 2.9 + 20i across c and −4.1 + 11i along c.", "Between 0.5 and 5 eV, a small sphere of it in water absorbs with its most prominent peak at 2.52 eV, where its cross-section for each volume is 26 μm² per μm³ and ε is 1.2 + 4.6i for the polarisation that absorbs most. By 5 eV that cross-section has risen further, to 72. The sphere's plasmon needs ε₁ near −3.5 and a small ε₂.", "From 3.09 eV to 7.68 eV, ε₁ is negative for one polarisation and positive for another, and that is the widest of several such stretches. But to count as hyperbolic it has to be larger in size than ε₂ in both, and no such range is 0.05 eV wide. Within that stretch it comes nearest at 4.12 eV, where ε is −2.8 + 5.4i across c and 4.5 + 6.7i along c."]}, "run_times": {"this_property": ["r²SCAN+rVV10 single point with independent-particle optics (6 atoms, 432 k-points, 103 bands, k·p interpolation between the k-points): 75 s on 4 vCPUs (AMD EPYC)."]}}